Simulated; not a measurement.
{"material": "amorphous SiO₂/largely crystalline HfO₂ with an oxide layer of 75% Ge and 25% Nb", "family": "dipole layers between amorphous silica and largely crystalline hafnia", "design": {"dopant": "Nb", "codopant": "Ge", "share": 75}, "added_cations_1e14_per_cm2": {"Ge": 5.44, "Nb": 1.81}, "method": "Learned potentials made this structure. NEP89 quenched the two films, and PET-MAD relaxed them, and then, with every mass set to 25 u, melted the middle of the stack at 5000 K, held it at 3200 K for 4.5 ps, cooled it to 1400 K in 9 ps and then to 100 K, and relaxed it. r²SCAN at 500 eV (PAW, Γ point, dipole correction) then relaxed it for up to 12 steps, towards 0.12 eV/Å. Atoms tagged 0 stayed where the potentials put them, and those tagged 2 moved as one body. The undoped stacks' and crystalline oxides' values were calculated beforehand in the DFT code, with the same PAW files. A threshold shift is the vacuum step of a blank, which is the same stack with a layer of HfO₂, less this stack's.", "check_against_measurements": "This method missed its check: for six elements, differences between mean shifts were 0.32 V off, where 0.25 was allowed and predicting no change gives 0.44. That supports a large change's direction, and not its size. The other quantities are unchecked. No measured shift was compared for Ge. No measured shift was compared for Nb.", "limits": "There is no silicon channel, gate metal or fixed charge, and the layer was put at the interface by hand. The potentials have no explicit long-range electrostatics. PET-MAD's energies favour large dipoles more than r²SCAN's do, so it probably exaggerates differences between layers. The slab's free faces can set its gap. The melt's height is fixed by an assumed volume for each oxide, which the added thickness mostly repeats.", "note": "This is one small glass. Its step scatters from glass to glass by 0.6 to 1.2 V, depending on the layer, so only the mean of many is a prediction. A state's shares are as the DFT code divides it among the atoms, and another division would give other shares.", "zero_of_the_shifts": "The blank only adds HfO₂ to HfO₂, which should shift nothing, yet its vacuum step lies 0.26 ± 0.05 V from that of the stack with no layer, for an unknown cause. So the zero of these shifts is unsure by about that much, and those from the blank were mostly more negative than the measured ones. This layer's mean shift is negative from the blank and positive from the stack with no layer, so the calculation doesn't show which way it moves a threshold.", "threshold_shift_of_all_cells_V": {"mean": -0.084, "standard_error": 0.078, "cells": 128, "mean_from_the_stack_with_no_layer": 0.18}, "r2SCAN": {"vacuum_step_hafnia_less_silica_eV": -1.741, "slab_gap_eV": 3.824, "highest_filled_state_shares": {"O": 0.95, "Si": 0.0, "Hf": 0.05, "Nb": 0.0, "Ge": 0.0}, "lowest_empty_state_shares": {"O": 0.36, "Si": 0.0, "Hf": 0.12, "Nb": 0.47, "Ge": 0.05}, "threshold_shift_V": 0.217, "largest_force_left_eV_per_angstrom": 0.083, "dopants": {"Ge": {"effective_coordination_number": 4.32, "oxygen_bond_angstrom": 1.791, "share_of_its_oxygens_on_Si": 0.14, "share_of_its_oxygens_on_Hf": 0.55}, "Nb": {"effective_coordination_number": 4.29, "oxygen_bond_angstrom": 1.891, "share_of_its_oxygens_on_Si": 0.0, "share_of_its_oxygens_on_Hf": 0.67}}, "Si_O_Si_bridges": 45, "oxygens_on_one_Si": 6, "O_O_bonds": 0}, "structure_from_the_learned_potentials": {"cell_angstrom": [10.5, 10.5, 29.0], "elements": "O Si Si O O O Si O O O O Si O Si Si O Si Si O O O Si Si O O O O O O O O O Si O O O Si Si O O O Si O O O O Si O Si O Si O O O O Si O O Si Si O O Si Si O O Si O Si O O O Hf O O Hf O O Hf O O O Hf Hf Hf O O Hf O O Hf O O Hf O O O Hf O O O O O O Hf Hf O O O O O O O O O O O Hf Hf O O O O O O Hf Hf O O Hf O O Hf Hf Hf O O O O Hf O Hf Hf Hf O O Nb O O Nb O O O O O Ge O Ge Ge Ge O Ge O O O O Ge O O", "tags": "1101111001111010111110111011011110010100000000110000011001111100100100001221221122211221221112221111111221112112122212211121221222112222211112211111111111111111111111111", "positions_angstrom": [[1.683, 2.492, 9.265], [2.01, 8.146, 9.242], [0.545, 3.571, 8.723], [0.316, 2.618, 12.324], [10.3, 3.976, 10.103], [8.369, 3.072, 11.736], [4.992, 2.304, 11.824], [4.433, 6.752, 5.136], [5.133, 9.379, 5.632], [7.474, 10.386, 12.53], [4.863, 5.51, 9.371], [8.622, 6.678, 11.211], [4.804, 3.106, 15.829], [8.955, 9.348, 6.773], [3.92, 9.607, 10.867], [5.259, 4.156, 5.192], [0.196, 6.796, 13.454], [7.12, 9.441, 11.275], [5.447, 5.665, 17.784], [5.785, 1.492, 10.585], [7.576, 5.592, 11.808], [8.358, 6.497, 8.027], [1.441, 9.126, 12.031], [5.828, 3.664, 12.126], [4.264, 2.2, 8.76], [4.256, 7.725, 7.574], [8.841, 6.563, 9.589], [10.012, 6.428, 12.011], [6.817, 6.023, 7.95], [3.554, 2.818, 11.247], [7.859, 8.045, 11.576], [7.781, 9.964, 9.914], [5.742, 1.441, 8.9], [9.848, 2.943, 7.749], [9.446, 10.3, 7.987], [2.746, 9.988, 16.005], [4.066, 5.213, 5.57], [3.1, 2.035, 9.88], [5.896, 3.523, 7.603], [5.955, 1.586, 5.677], [10.474, 4.151, 5.46], [6.244, 3.152, 6.057], [1.408, 8.662, 7.81], [2.59, 8.597, 5.569], [10.284, 9.016, 5.847], [8.441, 7.936, 7.347], [7.19, 4.102, 11.404], [9.592, 1.422, 10.129], [6.064, 0.06, 6.291], [7.864, 3.404, 5.87], [1.165, 8.214, 6.277], [2.559, 4.74, 5.123], [1.379, 4.453, 7.626], [7.375, 1.585, 8.575], [0.75, 0.058, 12.262], [1.242, 4.994, 6.074], [0.971, 6.608, 6.106], [2.405, 6.562, 9.056], [9.797, 2.736, 11.078], [8.594, 0.623, 9.128], [5.493, 9.353, 11.128], [7.028, 4.06, 9.791], [9.262, 3.897, 6.534], [3.867, 6.323, 8.363], [3.486, 8.686, 9.636], [5.434, 0.229, 7.791], [4.122, 8.143, 5.976], [1.072, 8.545, 10.521], [6.134, 4.733, 8.664], [9.126, 5.378, 7.176], [7.634, 10.082, 6.134], [3.843, 5.244, 7.169], [1.987, 8.967, 20.106], [5.477, 7.718, 22.061], [5.476, 10.441, 21.867], [6.79, 0.734, 14.098], [8.977, 7.717, 22.059], [7.229, 5.231, 23.822], [5.353, 10.445, 19.785], [4.785, 8.09, 17.324], [8.979, 10.44, 21.868], [0.226, 2.79, 23.872], [8.977, 3.938, 23.449], [9.291, 0.099, 19.804], [8.939, 5.589, 19.532], [3.726, 5.232, 23.822], [8.975, 2.467, 22.059], [1.924, 5.622, 19.372], [3.726, 8.04, 23.874], [7.226, 2.79, 23.877], [6.354, 9.548, 16.914], [1.984, 10.268, 18.572], [9.837, 1.104, 14.611], [8.978, 9.187, 23.451], [0.227, 8.039, 23.873], [0.228, 10.482, 23.824], [7.397, 2.867, 16.834], [2.092, 1.747, 19.111], [7.155, 6.498, 20.143], [8.745, 6.537, 17.817], [8.628, 0.791, 18.02], [3.069, 9.185, 12.183], [0.164, 2.058, 17.062], [0.226, 5.232, 23.822], [1.977, 3.937, 23.448], [3.637, 1.24, 15.462], [2.176, 1.607, 14.257], [1.505, 7.359, 16.042], [7.227, 10.48, 23.824], [3.679, 1.159, 20.184], [6.765, 7.66, 15.905], [8.978, 5.191, 21.864], [0.263, 1.391, 20.135], [1.978, 10.44, 21.867], [5.477, 5.192, 21.866], [5.477, 2.466, 22.061], [3.691, 6.404, 20.183], [5.477, 3.938, 23.449], [7.226, 6.602, 22.348], [2.863, 5.583, 17.572], [5.486, 3.231, 18.853], [7.239, 2.622, 14.232], [1.977, 2.466, 22.059], [7.243, 1.037, 20.186], [3.727, 2.79, 23.875], [3.726, 1.351, 22.35], [5.377, 7.194, 19.284], [7.227, 8.039, 23.876], [1.976, 5.191, 21.866], [1.977, 9.187, 23.45], [1.765, 4.125, 15.976], [5.74, 0.709, 17.964], [0.226, 6.602, 22.348], [5.478, 9.188, 23.451], [0.225, 1.351, 22.349], [1.976, 7.718, 22.057], [3.727, 10.481, 23.825], [10.475, 9.117, 20.017], [5.321, 0.0, 15.37], [8.422, 6.233, 15.919], [8.223, 3.687, 19.36], [7.226, 1.352, 22.35], [3.726, 6.602, 22.348], [3.975, 3.903, 17.661], [4.974, 1.411, 13.194], [3.216, 0.5, 10.4], [1.6, 8.958, 16.99], [6.573, 8.964, 18.958], [0.916, 8.217, 13.227], [7.11, 2.424, 18.624], [4.099, 8.895, 19.937], [7.866, 10.476, 15.777], [10.421, 9.724, 16.729], [1.818, 7.707, 18.594], [0.201, 6.342, 20.263], [9.503, 0.733, 16.356], [9.417, 4.499, 15.896], [0.209, 3.816, 16.814], [6.498, 3.532, 15.473], [2.235, 5.818, 15.535], [1.348, 5.764, 13.967], [0.658, 1.332, 13.453], [3.981, 6.107, 15.201], [3.075, 2.003, 17.319], [0.246, 4.601, 18.413], [6.631, 5.261, 15.396], [5.281, 6.655, 16.277], [2.7, 3.68, 19.286], [9.508, 7.026, 14.534]]}, "structure_after_r2SCAN": {"cell_angstrom": [10.5, 10.5, 29.0], "elements": "O Si Si O O O Si O O O O Si O Si Si O Si Si O O O Si Si O O O O O O O O O Si O O O Si Si O O O Si O O O O Si O Si O Si O O O O Si O O Si Si O O Si Si O O Si O Si O O O Hf O O Hf O O Hf O O O Hf Hf Hf O O Hf O O Hf O O Hf O O O Hf O O O O O O Hf Hf O O O O O O O O O O O Hf Hf O O O O O O Hf Hf O O Hf O O Hf Hf Hf O O O O Hf O Hf Hf Hf O O Nb O O Nb O O O O O Ge O Ge Ge Ge O Ge O O O O Ge O O", "tags": "1101111001111010111110111011011110010100000000110000011001111100100100001221221122211221221112221111111221112112122212211121221222112222211112211111111111111111111111111", "positions_angstrom": [[1.648, 2.462, 9.242], [1.999, 8.113, 9.23], [0.545, 3.571, 8.723], [0.293, 2.584, 12.262], [10.285, 3.977, 10.093], [8.345, 3.081, 11.732], [4.945, 2.304, 11.769], [4.433, 6.752, 5.136], [5.133, 9.379, 5.632], [7.499, 10.389, 12.424], [4.861, 5.507, 9.371], [8.575, 6.666, 11.182], [4.665, 3.021, 15.655], [8.955, 9.348, 6.773], [3.886, 9.607, 10.855], [5.259, 4.156, 5.192], [0.16, 6.747, 13.381], [7.088, 9.429, 11.203], [5.279, 5.553, 17.595], [5.761, 1.508, 10.546], [7.539, 5.587, 11.812], [8.358, 6.497, 8.027], [1.393, 9.091, 12.002], [5.778, 3.66, 12.1], [4.242, 2.209, 8.718], [4.256, 7.725, 7.574], [8.829, 6.548, 9.578], [9.979, 6.423, 11.938], [6.817, 6.023, 7.95], [3.508, 2.799, 11.194], [7.8, 8.028, 11.524], [7.713, 9.942, 9.826], [5.725, 1.463, 8.865], [9.848, 2.943, 7.749], [9.446, 10.3, 7.987], [2.642, 9.878, 15.854], [4.066, 5.213, 5.57], [3.074, 2.017, 9.825], [5.896, 3.523, 7.603], [5.955, 1.586, 5.677], [10.474, 4.151, 5.46], [6.244, 3.152, 6.057], [1.408, 8.662, 7.81], [2.59, 8.597, 5.569], [10.284, 9.016, 5.847], [8.441, 7.936, 7.347], [7.157, 4.096, 11.401], [9.534, 1.412, 10.118], [6.064, 0.06, 6.291], [7.864, 3.404, 5.87], [1.165, 8.214, 6.277], [2.559, 4.74, 5.123], [1.379, 4.453, 7.626], [7.362, 1.602, 8.544], [0.593, -0.032, 12.218], [1.242, 4.994, 6.074], [0.971, 6.608, 6.106], [2.389, 6.536, 9.027], [9.754, 2.735, 11.042], [8.557, 0.621, 9.095], [5.457, 9.362, 11.139], [7.017, 4.054, 9.79], [9.262, 3.897, 6.534], [3.867, 6.323, 8.363], [3.476, 8.616, 9.674], [5.434, 0.229, 7.791], [4.122, 8.143, 5.976], [1.05, 8.502, 10.499], [6.134, 4.733, 8.664], [9.126, 5.378, 7.176], [7.634, 10.082, 6.134], [3.843, 5.244, 7.169], [1.793, 8.909, 19.902], [5.247, 7.623, 21.843], [5.246, 10.346, 21.65], [6.705, 0.646, 13.976], [8.746, 7.622, 21.842], [6.998, 5.136, 23.604], [5.106, 10.39, 19.561], [4.645, 7.973, 17.13], [8.749, 10.346, 21.65], [-0.004, 2.696, 23.654], [8.746, 3.843, 23.231], [9.064, -0.056, 19.607], [8.734, 5.507, 19.329], [3.496, 5.137, 23.604], [8.744, 2.372, 21.842], [1.712, 5.543, 19.161], [3.496, 7.945, 23.656], [6.996, 2.695, 23.66], [6.221, 9.434, 16.739], [1.782, 10.182, 18.368], [9.72, 1.114, 14.521], [8.748, 9.092, 23.233], [-0.003, 7.945, 23.656], [-0.003, 10.387, 23.607], [7.223, 2.783, 16.668], [1.825, 1.677, 18.843], [6.954, 6.416, 19.938], [8.563, 6.464, 17.619], [8.453, 0.715, 17.84], [3.011, 9.252, 12.176], [0.053, 1.961, 16.982], [-0.005, 5.137, 23.604], [1.747, 3.842, 23.231], [3.555, 1.122, 15.301], [2.076, 1.501, 14.141], [1.397, 7.257, 15.867], [6.996, 10.385, 23.607], [3.422, 1.068, 19.962], [6.63, 7.559, 15.71], [8.748, 5.096, 21.647], [0.022, 1.257, 19.934], [1.747, 10.345, 21.65], [5.247, 5.097, 21.648], [5.247, 2.372, 21.844], [3.483, 6.31, 19.971], [5.247, 3.843, 23.231], [6.996, 6.508, 22.131], [2.694, 5.509, 17.359], [5.292, 3.117, 18.685], [7.154, 2.527, 14.101], [1.747, 2.371, 21.842], [7.015, 0.947, 19.984], [3.497, 2.696, 23.657], [3.496, 1.256, 22.132], [5.174, 7.112, 19.082], [6.997, 7.944, 23.658], [1.746, 5.096, 21.648], [1.747, 9.092, 23.232], [1.622, 3.984, 15.818], [5.555, 0.611, 17.739], [-0.004, 6.507, 22.13], [5.247, 9.093, 23.233], [-0.005, 1.257, 22.131], [1.746, 7.623, 21.84], [3.496, 10.386, 23.608], [10.276, 8.997, 19.831], [5.218, -0.141, 15.191], [8.294, 6.146, 15.724], [8.047, 3.601, 19.174], [6.996, 1.257, 22.133], [3.496, 6.508, 22.13], [3.799, 3.798, 17.476], [4.888, 1.365, 13.106], [3.194, 0.473, 10.311], [1.461, 8.856, 16.792], [6.377, 8.888, 18.793], [0.932, 8.146, 13.196], [6.925, 2.34, 18.448], [3.895, 8.808, 19.714], [7.759, 10.343, 15.615], [10.273, 9.62, 16.538], [1.627, 7.62, 18.414], [-0.012, 6.252, 20.054], [9.373, 0.638, 16.221], [9.251, 4.385, 15.708], [0.053, 3.713, 16.621], [6.351, 3.447, 15.293], [2.134, 5.695, 15.416], [1.255, 5.648, 13.848], [0.549, 1.274, 13.367], [3.865, 5.975, 15.017], [2.947, 1.887, 17.134], [0.057, 4.533, 18.202], [6.497, 5.171, 15.213], [5.164, 6.536, 16.077], [2.486, 3.587, 19.055], [9.455, 6.988, 14.44]]}, "run_times": ["melt and quench of 2 cells with the learned potential PET-MAD, 64 runs (169 atoms): 3,325 to 6,371 s each on 4 vCPUs (AMD EPYC, Intel Xeon).", "r²SCAN relaxation, 128 runs (169 atoms): 109 to 1,990 s each on 16 vCPUs (AMD EPYC, Intel Xeon).", "HSE06 single point, 4 runs (169 atoms): 419 to 728 s each on 16 vCPUs (AMD EPYC, Intel Xeon)."]}